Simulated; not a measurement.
{"material": "amorphous Si₇₈Al₂₂ oxynitride with 64% N", "nominal_atomic_percent": {"Al": 9.05, "N": 37.68, "O": 21.2, "Si": 32.07}, "how_its_cells_were_made": "The learned potential PET-MAD-S 1.6 cooled 6 melts of about 99 atoms (starting temperature 3800 to 4400 K) at 85 to 97 K/ps, with its pressure corrected to DFT's, to 45% of their starting temperature, and then to 300 K in a few ps. VASP, in r²SCAN+rVV10 without spin, then relaxed each glass's atoms and volume at 0 K. Springs kept the hot anions from pairing. So fast a quench leaves more disorder than a real glass has, and the composition may really crystallise or unmix.", "cells": 6, "density": {"method": "The volume that VASP's r²SCAN+rVV10 gave after the learned potential's quench.", "known_error": "It was 4% from the measured density (root mean square) in 45 oxide glasses and dense films.", "g_per_cm3": 2.89}, "thermal_conductivity": {"method": "Calculated by the harmonic theory of Allen and Feldman, in r²SCAN+rVV10 without spin, by our plane-wave PAW DFT code. That relaxed each cell's atoms again at its volume, to 0.003 eV/Å, and found its force constants by perturbation theory, at 500 eV and Γ. They were interpolated to 4×4×4 wavevectors, with the long-ranged forces of the Born charges. A mode's diffusivity sums its couplings to the others by the heat flux, and we gave that sum's delta function a Gaussian's standard deviation of 1.7 to 1.8 meV, which is four spacings of the lower half of the modes. The modes have Bose–Einstein statistics, and the structure is frozen at every temperature. Anharmonicity, the long free paths of sound waves, any electrons' heat and a film's interfaces are left out.", "known_error": "It usually reads low, and it failed its check on films. For about 55 bulk oxide glasses at room temperature, it gave a median 0.8 of the measured value, and 0.65 to 1.1 for eight in ten. About a quarter of those were measured as diffusivities, which we multiplied by our own heat capacities. For 19 oxide and nitride films the median was 0.8 too, but that range was 0.5 to 1.6, and it predicted the changes between one laboratory's films no better than assuming none. In–Zn and In–Ga–Zn oxides read 0.45 to 0.75, and no oxide of Hf or Zr could be checked. Other temperatures are nearly unchecked, and the cold values can be much lower still, as Si₃N₄'s was at 100 K.", "numerical_tests": "In tests on three to fourteen oxide cells each, other k-points, a higher cutoff or HSE06 moved the value at 300 K by under 2%. Twice the atoms moved Al₂O₃'s by 2%, and SiO₂'s by −1 ± 8%. VASP's force constants, with our own sum, agreed within 3% in two cells.", "cautions": ["Some of these results are doubtful; see the notes after them."], "at_300_k_w_per_m_k": 1.26, "its_standard_error_over_the_cells": 0.03, "by_cell_at_300_k_w_per_m_k": {"1": 1.24, "2": 1.26, "3": 1.34, "4": 1.19, "5": 1.32, "6": 1.2}, "thermal_diffusivity_at_300_k_mm2_per_s": 0.61, "by_temperature_w_per_m_k": {"100 K": 0.476, "150 K": 0.757, "200 K": 0.973, "250 K": 1.14, "300 K": 1.26, "400 K": 1.42, "500 K": 1.52, "600 K": 1.59}, "notes_on_the_results": {"cautions": ["In cells 2, 3, 4, 5 and 6, halving or doubling the Gaussian changes the value at 100 K by 10 to 16%."]}}, "minimum_thermal_conductivity": {"method": "Cahill and Pohl's formula, for comparison, with the speeds of sound from Voigt's averages of VASP's r²SCAN+rVV10 elastic constants. For those a learned potential proposed how the ions follow a strain.", "known_error": "For about 75 oxides and nitrides, the value at 300 K was a median 1.0 times the measured one, and 0.7 to 1.6 for eight in ten. Such cells' Young's moduli average about a fifth under the measured ones, so the speeds are probably a tenth low.", "longitudinal_and_transverse_speeds_km_per_s": [8.94, 5.09], "at_300_k_w_per_m_k": 1.5, "at_high_temperature_w_per_m_k": 2.1}, "thermodynamics": {"method": "Our harmonic sums over the same r²SCAN+rVV10 modes of our DFT code, at constant volume.", "known_error": "They weren't checked against measurements. They leave out anharmonicity, expansion, the glass transition and the configurational entropy.", "heat_capacity_j_per_g_k": {"100 K": 0.189, "150 K": 0.344, "200 K": 0.486, "250 K": 0.609, "300 K": 0.713, "400 K": 0.867, "500 K": 0.969, "600 K": 1.04}, "vibrational_entropy_at_300_k_j_per_k_and_mole_of_atoms": 11.2, "zero_point_energy_mev_per_atom": 106.0}, "vibrations": {"method": "Our sums over the same harmonic r²SCAN+rVV10 modes and Allen–Feldman diffusivities of our DFT code, with the cells pooled. A participation ratio is 1 where all atoms share a mode's energy equally.", "known_error": "They weren't checked against measurements. In four cells of various glasses, VASP's wavenumbers agreed within about 5 cm⁻¹ (root mean square). So small a cell describes the lowest band poorly, and overstates a localised mode's participation ratio.", "columns": ["per cent of the modes", "their mean diffusivity in mm²/s", "per cent of the conductivity at 300 K", "their mean participation ratio at Γ", "per cent of the infrared intensity at Γ, by the Born charges of every cell"], "by_wavenumber_per_cm": {"0 to 100": [1.5, 1.904, 8.1, 0.27, 0.1], "100 to 200": [8.8, 0.874, 20.9, 0.44, 0.8], "200 to 300": [12.1, 0.727, 22.3, 0.47, 1.7], "300 to 400": [13.7, 0.647, 20.0, 0.48, 3.7], "400 to 500": [11.7, 0.532, 12.3, 0.47, 6.9], "500 to 600": [8.8, 0.451, 6.6, 0.42, 6.7], "600 to 700": [8.7, 0.361, 4.2, 0.37, 8.6], "700 to 800": [8.3, 0.223, 2.0, 0.28, 14.5], "800 to 900": [7.7, 0.209, 1.3, 0.21, 19.8], "900 to 1000": [8.0, 0.225, 1.1, 0.21, 19.6], "1000 to 1100": [6.3, 0.259, 0.8, 0.17, 11.6], "1100 to 1200": [3.6, 0.224, 0.3, 0.1, 4.9], "1200 to 1300": [0.9, 0.07, 0.0, 0.03, 1.1]}}, "dielectric_response": {"method": "Perturbation theory in r²SCAN+rVV10 by our DFT code, on a shifted 2×2×2 mesh, with the ions' part from the harmonic modes at Γ. One soft mode can dominate that part in a cell, so these are medians over every cell.", "known_error": "These weren't themselves checked against measurements. In 356 oxide cells both constants were a median 2% above those of a method in VASP, whose static constant erred by about 25% against measured oxides. That one was 1.6 to 1.8 times too high for five of nine films with much La or Zr, and only 0.4 to 0.6 of the four highest measured constants, those of Nb₂O₅, SrTa₂O₆, LaLuO₃ and a bismuth borate.", "electronic_dielectric_constant": 3.49, "static_dielectric_constant": 7.69, "mean_born_charges_e": {"Al": 2.79, "N": -2.31, "O": -1.95, "Si": 3.23}}, "run_times": ["r²SCAN+rVV10 relaxation, perturbation theory with a field and Allen–Feldman sums in our DFT code, 6 runs (97 to 102 atoms): 314 to 387 s each on 16 vCPUs (AMD EPYC)."]}